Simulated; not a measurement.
{"property": "how strain changes a hop's barrier", "host": "bixbyite Y2O3", "formula": "Y2O3", "defect": "B on a site of Y paired with a vacancy of Y", "symbol": "B_Y–v_Y", "method": "Plane-wave PAW DFT, in a supercell of 160 sites with one k-point away from Γ, Gaussian smearing of 0.01 eV and no symmetry, at 0 K and without vibrations, dispersion or spin–orbit coupling. The starts are the lowest form and the highest saddle of the lowest path for long-range travel that a search with elastic bands had found in r²SCAN, without strain and with an older build. That path keeps the vacancy within 5.2 Å of the guest. r²SCAN relaxed the atoms to 0.005 eV/Å without strain, and to 0.01 at each strain of the series. The saddle, to twice those forces, came from a minimum-mode search that tested its curvature and order once but not its ends, and was mostly followed by relaxations across that mode and our own Newton steps along it. HSE06 and PBEsol each moved the atoms again, without strain. Each method has its own lattice and elastic constants, and its cutoff's middle is 570 eV in r²SCAN, 510 eV in HSE06 and 510 eV in PBEsol. Each relaxed cell was searched for lower electronic states. A strained one starts from the unstrained structure and magnetic order, so another form may come lower under strain. Dipoles come from the stress less the perfect supercell's, averaged over the defect's own symmetry. Charged formation energies have Kumagai and Oba's correction, with r²SCAN's static permittivity and its slope in the strain. Their dipoles take the band edge's own slope, in place of the program's estimated offset. A barrier is a plain difference of energies.", "known_error": "This kind missed its check against measurements. The main methods missed five measured migration volumes, all small, by 93% of their mean size on average. Only one was in a host with a gap, germanium, where r²SCAN has the right sign but over twice the size. No saddle's anisotropy was checked. A migration volume can depend on the supercell's size, mostly in oxides and Ge. In r²SCAN a larger supercell changed 13 of 77 migration volumes by over 10% and 0.5 Å³, with a median of 19% among those. Ten of them were among the 32 in oxides, and two among the five in Ge.", "definitions": "Strain and stress are positive in tension. The conventional cell's a lies along x and its b in the plane of x and y, and tensors are listed as xx, yy, zz, yz, xz and xy. The elastic dipole is minus the formation energy's slope in the strain, with the atoms' chemical potentials fixed. The relaxation volume is that energy's slope in the pressure, where 1 Å³ is 6.24 meV/GPa. It's the crystal's change of volume at a fixed number of sites. An atom's listed neighbours are only its nearest, and may leave out bonds that are over about a tenth longer. So these volumes and the series leave out the new site that a vacancy's atom may take elsewhere, which its formation volume and enthalpy would include. A charged defect's values depend on where its electrons go, and have the Fermi level tied to the valence band's top unless they name the conduction band. Where a strain splits either edge, dipoles and slopes take its mean. The barrier is the saddle's energy over the lowest form's, which needn't lie beside it, and leaves out the defect's formation. The migration dipole is the saddle's less the mean over the lowest form's orientations, and a positive migration volume means that pressure raises the barrier. Under biaxial strain the crystal is a film on the named plane with a free face, and under uniaxial stress a bar along the named direction with free sides, both by linear elasticity. Slopes are for the printed orientation under each equivalent plane or direction. The series takes at each sign the one that lowers the energy most, as if the defect could turn, and does so for the form and the saddle separately, so it gives the easiest copy of this hop, which needn't be enough for long-range travel. The barrier's slopes hold only while a strain splits the lowest form's orientations by less than kT.", "notes": ["Another saddle on the path lay within 0.15 eV of this one, and could become the highest under strain.", "This charge needn't be the stable one at a given Fermi level.", "The series changes the barrier by more than the margin at which the search met another form. No such rival was strained, so at the larger strains this needn't be the barrier to travel.", "In r²SCAN a first series tipped the lowest form into a form that is 0.04 eV lower even without strain, and all its values are for that form.", "In r²SCAN the correction for the charge's images gives +3 Å³ of the relaxation volume of the lowest form, which is less sure for that."], "host_crystal": {"space_group": "Ia-3", "a_b_c_Å": {"r²SCAN": [10.609, 10.609, 10.609], "HSE06": [10.587, 10.587, 10.587], "PBEsol": [10.544, 10.544, 10.544]}, "volume_per_atom_Å3": {"r²SCAN": 14.93, "HSE06": 14.83, "PBEsol": 14.65}, "bulk_modulus_GPa": {"r²SCAN": 149, "HSE06": 149, "PBEsol": 149}, "elastic_constants_in_r²SCAN_GPa": {"C11": 223, "C12": 112, "C44": 75}, "band_gap_eV": {"r²SCAN": 4.67, "HSE06": 5.69, "PBEsol": 4.12}, "gap_under_pressure_meV_per_GPa": {"r²SCAN": 27.2, "HSE06": 28.9, "PBEsol": 25.6}}, "lowest_form": {"charge": -3, "net_spin_μB": 0, "structure_in_r²SCAN": {"point_group_within_0.1_Å": "1", "in_words": "One B lies between the sites, with 3 O at 1.36 to 1.42 Å. One O lies between the sites, with 2 Y at 2.17 to 2.19 Å and 2 Y at 2.42 to 2.46 Å. One O lies between the sites, with 1 B at 1.36 Å and 1 Y at 2.28 Å. A site of Y, which in the perfect crystal has 6 neighbours at a mean 2.28 Å, is empty, with 4 O at 2.46 to 2.60 Å from its middle. A site of Y, which in the perfect crystal has 6 neighbours at a mean 2.28 Å, is empty, with 2 O at 1.97 to 2.01 Å and 2 O at 2.58 to 2.64 Å from its middle. A site of O, which in the perfect crystal has 4 neighbours at a mean 2.28 Å, is empty, with 2 Y at 2.24 to 2.35 Å from its middle. In all, the count of empty sites is 4, and that of guests and atoms off their own sites 3. The host's other largest moves are O by 0.36 Å, Y by 0.36 Å, O by 0.34 Å and O by 0.33 Å.", "nearest_atoms_Å": ["O 0.12 -1.55 -0.81", "B 0.80 -0.69 -1.62", "O 0.00 3.14 0.32", "O 2.05 -1.08 -2.17", "O 0.18 0.49 -2.10", "Y -1.51 2.09 -0.84", "Y 1.59 2.52 1.68", "Y -1.45 -3.19 -1.01", "Y 1.01 4.79 -1.14", "O -3.06 0.93 0.25", "Y -1.32 4.78 1.59", "O 0.21 -1.47 3.23", "O -3.00 -1.92 2.99", "O 2.96 1.31 0.41", "O -2.76 1.26 3.44", "O 2.63 -1.90 0.89"]}, "Bader_charges_and_volumes_in_r²SCAN": "B +2.40 e and 1.8 Å³; O -1.45 e and 16.4 Å³; O -1.61 e and 19.6 Å³; the perfect host's O -1.47 e and 16.2 Å³; the perfect host's Y +2.21 e and 12.9 Å³", "elastic_dipole_eV": {"r²SCAN": [8.4, 0.5, 11.6, 4.5, 8.1, 7.4], "HSE06": [9.6, 2.0, 13.4, 4.3, 8.4, 7.1], "PBEsol": [8.2, 0.8, 11.0, 4.3, 7.7, 7.0]}, "relaxation_volume_Å3": {"r²SCAN": 7.3, "HSE06": 9.0, "PBEsol": 7.2}, "relaxation_volume_with_the_Fermi_level_at_the_conduction_band_Å3": {"r²SCAN": -5.7, "HSE06": -5.0, "PBEsol": -5.1}}, "saddle": {"charge": -3, "net_spin_μB": 0, "structure_in_r²SCAN": {"point_group_within_0.1_Å": "1", "in_words": "One B lies between the sites, with 3 O at 1.36 to 1.41 Å. One Y lies between the sites, with 3 O at 2.10 to 2.15 Å, 2 O at 2.64 to 2.72 Å and 1 Y at 3.04 Å. A site of Y, which in the perfect crystal has 6 neighbours at a mean 2.28 Å, is empty, with 2 O at 1.75 to 1.80 Å, 1 O at 2.05 Å, 1 O at 2.36 Å and 2 O at 2.55 to 2.67 Å from its middle. A site of Y, which in the perfect crystal has 6 neighbours at a mean 2.28 Å, is empty, with 5 O at 2.33 to 2.54 Å and 1 O at 2.83 Å from its middle. A site of Y, which in the perfect crystal has 6 neighbours at a mean 2.28 Å, is empty, with 2 O at 2.21 to 2.23 Å, 3 O at 2.58 to 2.59 Å and 1 O at 2.87 Å from its middle. The host's other largest moves are O by 0.80 Å, O by 0.66 Å, O by 0.43 Å and O by 0.39 Å.", "nearest_atoms_Å": ["Y 1.05 -0.29 -0.58", "B -1.75 0.66 0.45", "O -1.34 1.95 0.53", "O -0.84 -0.40 0.38", "O -3.04 0.14 0.64", "O 2.78 -0.72 0.52", "O 2.36 -0.08 -2.28", "O -0.30 -2.91 -1.78", "O 2.25 2.05 0.10", "O 0.07 1.63 -2.10", "O 2.23 1.91 3.29", "O -0.27 -0.41 3.35", "O -2.89 -0.69 -2.41", "O 2.31 -3.72 0.81", "O 2.77 -3.25 -2.40", "O -3.22 2.48 -2.02", "Y 3.89 0.75 -0.76"]}, "Bader_charges_and_volumes_in_r²SCAN": "B +2.41 e and 1.7 Å³; Y +2.21 e and 15.4 Å³", "elastic_dipole_eV": {"r²SCAN": [18.3, -3.1, 17.2, -1.8, -9.6, -4.9], "HSE06": [20.0, -1.5, 19.0, -1.8, -9.5, -4.5], "PBEsol": [18.0, -2.5, 16.9, -1.5, -9.3, -4.6]}, "relaxation_volume_Å3": {"r²SCAN": 11.6, "HSE06": 13.5, "PBEsol": 11.6}, "relaxation_volume_with_the_Fermi_level_at_the_conduction_band_Å3": {"r²SCAN": -1.5, "HSE06": -0.4, "PBEsol": -0.6}}, "hop": {"largest_moves_between_its_ends": "Y by (-0.3, 2.0, 0.4) Å", "barrier_eV": {"r²SCAN": 2.58, "HSE06": 2.52, "PBEsol": 2.51}, "migration_dipole_eV": {"r²SCAN": [11.5, -10.0, 10.3, -1.8, -9.6, -4.9], "HSE06": [11.6, -9.8, 10.6, -1.8, -9.5, -4.5], "PBEsol": [11.3, -9.2, 10.2, -1.5, -9.3, -4.6]}, "migration_volume_Å3": {"r²SCAN": 4.2, "HSE06": 4.5, "PBEsol": 4.4}, "slopes_of_the_barrier": {"meV_per_%_of_biaxial_strain": {"(0 0 1)": {"r²SCAN": 89, "HSE06": 86, "PBEsol": 83}, "(0 1 0)": {"r²SCAN": -318, "HSE06": -319, "PBEsol": -309}, "(1 0 0)": {"r²SCAN": 112, "HSE06": 106, "PBEsol": 106}}, "meV_per_%_of_strain_under_uniaxial_stress": {"[1 1 0]": {"r²SCAN": 94, "HSE06": 89, "PBEsol": 88}, "[1 -1 0]": {"r²SCAN": -22, "HSE06": -20, "PBEsol": -21}, "[1 0 -1]": {"r²SCAN": -242, "HSE06": -242, "PBEsol": -236}, "[1 0 1]": {"r²SCAN": -13, "HSE06": -14, "PBEsol": -12}, "[0 1 -1]": {"r²SCAN": 24, "HSE06": 21, "PBEsol": 24}, "[0 1 1]": {"r²SCAN": 66, "HSE06": 64, "PBEsol": 61}}}, "classical_rates_with_an_assumed_prefactor_of_1e13_per_s": {"at_400_°C": {"log10_of_hops_per_s": {"r²SCAN": -6.3, "HSE06": -5.9, "PBEsol": -5.8}, "factor_at_1_GPa_of_pressure": {"r²SCAN": 0.63, "HSE06": 0.62, "PBEsol": 0.62}, "range_of_the_methods_in_decades": 0.5}}}, "agreement_of_the_methods": "Each of the defect's volumes and slopes has 3 methods. Of the 14 that aren't close to zero, they agree on every sign, and their range is a median 9% of the largest size. With r²SCAN in a supercell of 320 sites with its own shape and k-point, the migration volume is 4.0 Å³ against 4.2, which differs by 2% of the host's volume per atom. Its dipole's components change by up to 0.7 eV and its principal values by 0.5, of at most 20.6. The barrier there is 2.49 eV against 2.58, a change of 3%.", "series_in_r²SCAN": {"hydrostatic_pressure": {"volume_change_%": [-1.5, 0.0, 1.5], "pressure_GPa": [2.31, 0.0, -2.16], "lowest_form": {"mean_distance_from_B_to_its_3_nearest_O_Å": [1.4, 1.4, 1.398], "mean_distance_from_an_empty_site_of_Y_to_its_neighbours_less_any_that_has_left_its_site_Å": [2.393, 2.425, 2.458]}, "saddle": {"mean_distance_from_B_to_its_3_nearest_O_Å": [1.385, 1.386, 1.388], "mean_distance_from_an_empty_site_of_Y_to_its_neighbours_less_any_that_has_left_its_site_Å": [2.384, 2.406, 2.428]}, "barrier_eV": [2.637, 2.576, 2.521]}, "biaxial_strain_on_(0 0 1)_unless_another_is_named": {"strain_%": [-2.0, -1.0, 0.0, 1.0, 2.0], "stress_GPa": [-4.7, -2.29, 0.0, 2.16, 4.2], "volume_change_per_unit_strain": 0.99, "lowest_form": {"plane": ["(0 0 1)", "(0 0 1)", null, "(0 1 0)", "(0 1 0)"], "mean_distance_from_B_to_its_3_nearest_O_Å": [1.396, 1.398, 1.4, 1.399, 1.398], "mean_distance_from_an_empty_site_of_Y_to_its_neighbours_less_any_that_has_left_its_site_Å": [2.4, 2.412, 2.425, 2.451, 2.477]}, "saddle": {"plane": ["(1 0 0)", "(1 0 0)", null, "(0 1 0)", "(0 1 0)"], "mean_distance_from_B_to_its_3_nearest_O_Å": [1.385, 1.386, 1.386, 1.387, 1.388], "mean_distance_from_an_empty_site_of_Y_to_its_neighbours_less_any_that_has_left_its_site_Å": [2.38, 2.392, 2.406, 2.421, 2.436]}, "barrier_eV": [2.52, 2.553, 2.576, 2.389, 2.207]}, "uniaxial_stress_along_[1 1 0]_unless_another_is_named": {"strain_%": [-1.0, 0.0, 1.0], "stress_GPa": [-1.81, 0.0, 1.76], "volume_change_per_unit_strain": 0.4, "lowest_form": {"direction": ["[1 -1 0]", null, "[1 0 1]"], "mean_distance_from_B_to_its_3_nearest_O_Å": [1.398, 1.4, 1.398], "mean_distance_from_an_empty_site_of_Y_to_its_neighbours_less_any_that_has_left_its_site_Å": [2.418, 2.425, 2.441]}, "saddle": {"direction": ["[1 1 0]", null, "[1 0 -1]"], "mean_distance_from_B_to_its_3_nearest_O_Å": [1.385, 1.386, 1.387], "mean_distance_from_an_empty_site_of_Y_to_its_neighbours_less_any_that_has_left_its_site_Å": [2.4, 2.406, 2.413]}, "barrier_eV": [2.601, 2.576, 2.485]}}, "run_times": ["r²SCAN relaxation and search for lower states of the perfect supercell, in the DFT code (160 atoms): 117 s on 16 vCPUs (AMD EPYC).", "r²SCAN relaxation and search for lower states, in the DFT code, 2 runs (159 atoms): 221 to 300 s each on 16 vCPUs (AMD EPYC).", "r²SCAN relaxations and searches for lower states under strain of the perfect supercell, in the DFT code, 8 runs (160 atoms): 205 to 550 s each on 16 vCPUs (AMD EPYC).", "r²SCAN relaxations and searches for lower states under strain, in the DFT code, 2 runs (159 atoms): 1,577 to 1,582 s each on 16 vCPUs (AMD EPYC).", "r²SCAN saddle search and search for lower states, in the DFT code (159 atoms): 1,006 s on 16 vCPUs (AMD EPYC).", "r²SCAN saddle searches and searches for lower states under strain, in the DFT code (159 atoms): 1,896 s on 16 vCPUs (AMD EPYC).", "HSE06 relaxation and search for lower states of the perfect supercell, in the DFT code (160 atoms): 39 s on one H200.", "HSE06 relaxation and search for lower states, in the DFT code (159 atoms): 41 s on one H200.", "HSE06 saddle search and search for lower states, in the DFT code (159 atoms): 43 s on one H200.", "PBEsol relaxation and search for lower states of the perfect supercell, in the DFT code (160 atoms): 136 s on 8 vCPUs (AMD EPYC).", "PBEsol relaxation and search for lower states, in the DFT code (159 atoms): 137 s on 8 vCPUs (AMD EPYC).", "PBEsol saddle search and search for lower states, in the DFT code (159 atoms): 224 s on 8 vCPUs (AMD EPYC).", "r²SCAN relaxation and search for lower states of the perfect supercell, in the DFT code (320 atoms): 580 s on 32 vCPUs (AMD EPYC).", "r²SCAN relaxation and search for lower states, in the DFT code (319 atoms): 586 s on 32 vCPUs (AMD EPYC).", "r²SCAN saddle search and search for lower states, in the DFT code (319 atoms): 695 s on 32 vCPUs (AMD EPYC)."]}